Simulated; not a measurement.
{"material": "amorphous SiO₂/largely crystalline HfO₂ with an oxide layer of 75% Ge and 25% Be", "family": "dipole layers between amorphous silica and largely crystalline hafnia", "design": {"dopant": "Ge", "codopant": "Be", "share": 25}, "added_cations_1e14_per_cm2": {"Be": 1.81, "Ge": 5.44}, "method": "Learned potentials made this structure. NEP89 quenched the two films, and PET-MAD relaxed them, and then, with every mass set to 25 u, melted the middle of the stack at 5000 K, held it at 3200 K for 4.5 ps, cooled it to 1400 K in 9 ps and then to 100 K, and relaxed it. r²SCAN at 500 eV (PAW, Γ point, dipole correction) then relaxed it for up to 12 steps, towards 0.12 eV/Å. Atoms tagged 0 stayed where the potentials put them, and those tagged 2 moved as one body. The undoped stacks' and crystalline oxides' values were calculated beforehand in the DFT code, with the same PAW files. A threshold shift is the vacuum step of a blank, which is the same stack with a layer of HfO₂, less this stack's.", "check_against_measurements": "This method missed its check: for six elements, differences between mean shifts were 0.32 V off, where 0.25 was allowed and predicting no change gives 0.44. That supports a large change's direction, and not its size. The other quantities are unchecked. No measured shift was compared for Be. No measured shift was compared for Ge.", "limits": "There is no silicon channel, gate metal or fixed charge, and the layer was put at the interface by hand. The potentials have no explicit long-range electrostatics. PET-MAD's energies favour large dipoles more than r²SCAN's do, so it probably exaggerates differences between layers. The slab's free faces can set its gap. The melt's height is fixed by an assumed volume for each oxide, which the added thickness mostly repeats.", "note": "This is one small glass. Its step scatters from glass to glass by 0.6 to 1.2 V, depending on the layer, so only the mean of many is a prediction. A state's shares are as the DFT code divides it among the atoms, and another division would give other shares.", "zero_of_the_shifts": "The blank only adds HfO₂ to HfO₂, which should shift nothing, yet its vacuum step lies 0.26 ± 0.05 V from that of the stack with no layer, for an unknown cause. So the zero of these shifts is unsure by about that much, and those from the blank were mostly more negative than the measured ones. This layer's mean shift is negative from the blank and positive from the stack with no layer, so the calculation doesn't show which way it moves a threshold.", "threshold_shift_of_all_cells_V": {"mean": -0.013, "standard_error": 0.083, "cells": 125, "mean_from_the_stack_with_no_layer": 0.26}, "left_out_of_the_mean_because": "the gap was under 0.2 eV", "r2SCAN": {"vacuum_step_hafnia_less_silica_eV": -3.629, "slab_gap_eV": 0.046, "highest_filled_state_shares": {"O": 0.93, "Si": 0.06, "Hf": 0.01, "Ge": 0.0, "Be": 0.0}, "lowest_empty_state_shares": {"O": 0.47, "Si": 0.0, "Hf": 0.5, "Ge": 0.03, "Be": 0.0}, "threshold_shift_V": 2.002, "largest_force_left_eV_per_angstrom": 0.089, "dopants": {"Be": {"effective_coordination_number": 3.06, "oxygen_bond_angstrom": 1.605, "share_of_its_oxygens_on_Si": 0.17, "share_of_its_oxygens_on_Hf": 0.5}, "Ge": {"effective_coordination_number": 3.93, "oxygen_bond_angstrom": 1.757, "share_of_its_oxygens_on_Si": 0.3, "share_of_its_oxygens_on_Hf": 0.45}}, "Si_O_Si_bridges": 44, "oxygens_on_one_Si": 8, "O_O_bonds": 0}, "structure_from_the_learned_potentials": {"cell_angstrom": [10.5, 10.5, 29.0], "elements": "O O O Si O Si Si Si O O O O O O Si O Si Si O O O O O O Si O Si O O Si Si Si O Si O O O Si Si O O O O O O O O Si O O O Si O Si O O O O O O Si O Si O Si O Si O Si O Si O O O O O O O Hf O O O O O O Hf Hf Hf O Hf O Hf O O Hf O O O O O O O O O O Hf O O Hf O O O O Hf O Hf Hf O O O O Hf O Hf O O Hf O O O Hf Hf O O Hf Hf Hf Hf O Hf Hf O O Hf O Ge O Ge O O O O O Ge O Be O Ge Ge O O Be O O O Ge", "tags": "1010001111111110011110001100010101011111001110111010111000000010011100001121121121221222111112221212112112221122111122222121122111112122222122211111111111111111111111", "positions_angstrom": [[3.83, 8.232, 10.635], [4.009, 0.845, 5.881], [2.198, 9.783, 13.149], [4.506, 9.771, 5.996], [3.148, 3.468, 6.348], [2.521, 4.906, 6.944], [3.244, 4.795, 9.877], [8.384, 3.076, 9.183], [6.315, 1.457, 13.446], [0.938, 7.804, 10.126], [1.171, 1.576, 13.982], [10.213, 9.113, 12.966], [1.979, 5.435, 10.628], [8.199, 7.574, 12.809], [5.033, 1.231, 12.483], [4.399, 2.02, 8.241], [7.486, 9.611, 6.187], [4.11, 1.931, 9.839], [3.567, 7.498, 16.553], [4.851, 10.126, 12.256], [7.961, 10.186, 12.383], [7.993, 0.663, 6.046], [10.472, 0.589, 6.43], [8.596, 8.468, 5.773], [4.364, 9.768, 10.753], [6.1, 7.332, 11.487], [9.773, 7.464, 6.329], [3.448, 8.718, 5.284], [9.188, 4.302, 8.458], [2.542, 0.689, 13.934], [3.411, 1.947, 6.943], [6.999, 6.508, 12.506], [0.634, 7.739, 5.439], [9.127, 4.523, 11.691], [2.069, 1.305, 7.601], [3.401, 0.455, 10.17], [10.057, 5.802, 11.276], [8.861, 8.873, 12.066], [0.983, 6.556, 11.158], [6.817, 3.194, 9.209], [2.666, 6.396, 6.236], [0.243, 10.16, 8.826], [9.128, 8.759, 10.455], [3.159, 3.213, 10.15], [7.644, 5.152, 11.926], [9.349, 5.873, 6.256], [5.752, 9.853, 9.892], [1.164, 8.571, 13.402], [1.459, 7.192, 12.618], [8.902, 1.745, 8.324], [5.214, 1.985, 11.064], [9.834, 4.478, 6.969], [4.515, 5.559, 10.526], [7.625, 0.543, 13.704], [9.062, 3.249, 10.711], [1.863, 9.152, 7.125], [10.144, 7.732, 7.905], [6.03, 9.548, 5.414], [9.42, 3.087, 6.164], [0.948, 4.583, 7.118], [9.185, 1.55, 6.724], [3.348, 5.159, 8.302], [4.987, 7.077, 10.368], [7.209, 9.273, 7.75], [2.166, 7.961, 6.01], [7.381, 9.957, 14.937], [10.318, 8.636, 9.288], [9.677, 4.0, 13.149], [1.078, 0.036, 7.486], [4.611, 9.432, 7.593], [5.838, 8.989, 8.548], [5.655, 7.423, 8.936], [5.899, 1.138, 16.641], [1.036, 6.706, 17.601], [1.715, 4.33, 23.663], [6.016, 6.079, 13.744], [0.663, 0.739, 20.04], [4.154, 0.821, 23.713], [9.975, 0.857, 18.394], [9.662, 6.082, 15.177], [1.75, 2.583, 21.707], [8.636, 2.467, 18.049], [1.714, 0.83, 23.66], [6.967, 7.824, 23.664], [3.541, 9.891, 18.039], [5.592, 4.324, 22.19], [0.343, 4.326, 22.188], [8.26, 6.073, 23.288], [0.588, 4.492, 19.871], [7.405, 2.365, 19.739], [7.202, 6.876, 16.077], [1.939, 6.056, 19.552], [7.548, 4.165, 15.223], [4.157, 4.323, 23.714], [5.591, 0.822, 22.191], [9.404, 0.826, 23.716], [8.583, 0.748, 20.005], [1.752, 9.574, 21.706], [10.153, 3.342, 15.794], [9.407, 4.325, 23.713], [0.786, 2.505, 18.224], [0.583, 7.653, 20.034], [9.723, 2.578, 21.898], [3.927, 2.533, 18.366], [8.304, 7.91, 19.598], [8.258, 9.573, 23.289], [9.728, 9.578, 21.9], [4.475, 2.573, 21.9], [7.108, 9.655, 19.613], [3.232, 4.452, 20.041], [7.002, 6.075, 21.704], [9.726, 6.075, 21.894], [3.105, 7.737, 19.513], [4.61, 4.4, 18.576], [5.767, 8.097, 20.041], [9.819, 4.072, 18.317], [8.257, 2.575, 23.291], [4.476, 9.572, 21.898], [7.003, 9.569, 21.707], [6.966, 4.327, 23.66], [1.716, 7.824, 23.657], [3.95, 1.084, 16.886], [1.752, 6.072, 21.701], [9.879, 7.777, 18.342], [5.715, 6.153, 18.395], [4.477, 6.072, 21.898], [0.34, 0.828, 22.19], [6.007, 0.874, 19.941], [2.872, 5.045, 17.675], [8.441, 4.231, 19.823], [2.14, 9.686, 19.602], [2.251, 2.501, 19.699], [9.408, 7.823, 23.71], [6.158, 9.152, 17.671], [0.343, 7.824, 22.185], [5.595, 7.822, 22.191], [3.007, 6.072, 23.286], [3.006, 2.574, 23.289], [4.156, 7.822, 23.714], [7.362, 6.033, 19.589], [3.008, 9.571, 23.288], [7.0, 2.573, 21.708], [6.963, 0.823, 23.66], [4.604, 8.005, 18.173], [3.102, 2.75, 15.862], [3.222, 4.435, 15.99], [0.583, 9.516, 18.068], [6.43, 5.522, 15.342], [3.635, 1.643, 13.208], [3.11, 0.816, 20.114], [8.962, 5.926, 18.126], [8.814, 1.535, 14.155], [8.25, 10.281, 17.811], [6.988, 10.276, 16.58], [5.016, 4.751, 16.19], [8.701, 7.115, 15.774], [9.45, 8.328, 16.446], [1.97, 7.01, 16.087], [10.308, 1.723, 15.011], [1.178, 8.338, 15.124], [3.082, 0.198, 15.372], [0.105, 9.371, 16.246], [2.218, 5.558, 15.092], [10.387, 0.466, 16.233], [5.994, 4.125, 19.994], [9.223, 4.485, 14.746]]}, "structure_after_r2SCAN": {"cell_angstrom": [10.5, 10.5, 29.0], "elements": "O O O Si O Si Si Si O O O O O O Si O Si Si O O O O O O Si O Si O O Si Si Si O Si O O O Si Si O O O O O O O O Si O O O Si O Si O O O O O O Si O Si O Si O Si O Si O Si O O O O O O O Hf O O O O O O Hf Hf Hf O Hf O Hf O O Hf O O O O O O O O O O Hf O O Hf O O O O Hf O Hf Hf O O O O Hf O Hf O O Hf O O O Hf Hf O O Hf Hf Hf Hf O Hf Hf O O Hf O Ge O Ge O O O O O Ge O Be O Ge Ge O O Be O O O Ge", "tags": "1010001111111110011110001100010101011111001110111010111000000010011100001121121121221222111112221212112112221122111122222121122111112122222122211111111111111111111111", "positions_angstrom": [[3.889, 8.236, 10.706], [4.009, 0.845, 5.881], [2.274, 9.847, 13.021], [4.506, 9.771, 5.996], [3.148, 3.468, 6.348], [2.521, 4.906, 6.944], [3.285, 4.79, 9.872], [8.351, 3.084, 9.171], [6.416, 1.494, 13.413], [1.008, 7.824, 10.081], [1.261, 1.648, 13.834], [10.285, 9.15, 12.948], [2.008, 5.42, 10.619], [8.243, 7.656, 12.814], [5.139, 1.255, 12.445], [4.399, 2.02, 8.241], [7.486, 9.611, 6.187], [4.173, 1.943, 9.836], [3.782, 7.573, 16.414], [4.948, 10.144, 12.272], [8.096, 10.278, 12.292], [7.993, 0.663, 6.046], [10.472, 0.589, 6.43], [8.596, 8.468, 5.773], [4.418, 9.776, 10.778], [6.199, 7.311, 11.425], [9.773, 7.464, 6.329], [3.448, 8.718, 5.284], [9.188, 4.302, 8.458], [2.618, 0.743, 13.819], [3.411, 1.947, 6.943], [7.086, 6.551, 12.486], [0.634, 7.739, 5.439], [9.22, 4.538, 11.646], [2.069, 1.305, 7.601], [3.457, 0.471, 10.214], [10.093, 5.858, 11.232], [8.935, 8.914, 12.034], [1.037, 6.573, 11.103], [6.812, 3.232, 9.243], [2.666, 6.396, 6.236], [0.243, 10.16, 8.826], [9.182, 8.727, 10.444], [3.224, 3.217, 10.183], [7.767, 5.166, 12.049], [9.349, 5.873, 6.256], [5.786, 9.848, 9.896], [1.26, 8.624, 13.295], [1.534, 7.225, 12.559], [8.902, 1.745, 8.324], [5.306, 1.987, 11.031], [9.834, 4.478, 6.969], [4.538, 5.563, 10.542], [7.756, 0.621, 13.611], [9.099, 3.264, 10.701], [1.863, 9.152, 7.125], [10.144, 7.732, 7.905], [6.03, 9.548, 5.414], [9.42, 3.087, 6.164], [0.948, 4.583, 7.118], [9.185, 1.55, 6.724], [3.348, 5.159, 8.302], [5.02, 7.072, 10.37], [7.209, 9.273, 7.75], [2.166, 7.961, 6.01], [7.576, 9.987, 14.819], [10.353, 8.632, 9.262], [9.878, 4.042, 13.089], [1.078, 0.036, 7.486], [4.611, 9.432, 7.593], [5.838, 8.989, 8.548], [5.655, 7.423, 8.936], [6.048, 1.161, 16.447], [1.278, 6.765, 17.468], [2.021, 4.411, 23.523], [6.082, 6.176, 13.729], [0.945, 0.814, 19.895], [4.46, 0.902, 23.573], [10.225, 0.958, 18.251], [9.859, 6.21, 15.086], [2.056, 2.664, 21.566], [8.901, 2.576, 17.923], [2.02, 0.91, 23.519], [7.273, 7.905, 23.524], [3.788, 9.956, 17.894], [5.898, 4.405, 22.05], [0.649, 4.407, 22.047], [8.566, 6.154, 23.147], [0.849, 4.601, 19.737], [7.673, 2.456, 19.589], [7.385, 6.984, 16.004], [2.24, 6.107, 19.393], [7.759, 4.29, 15.19], [4.463, 4.404, 23.574], [5.897, 0.903, 22.051], [9.71, 0.906, 23.575], [8.865, 0.846, 19.888], [2.058, 9.655, 21.565], [10.336, 3.458, 15.71], [9.713, 4.406, 23.573], [1.032, 2.595, 18.104], [0.894, 7.769, 19.899], [10.029, 2.658, 21.757], [4.152, 2.574, 18.212], [8.596, 8.015, 19.483], [8.564, 9.653, 23.149], [10.034, 9.659, 21.76], [4.781, 2.653, 21.76], [7.38, 9.741, 19.468], [3.512, 4.504, 19.912], [7.308, 6.156, 21.564], [10.032, 6.156, 21.754], [3.396, 7.804, 19.38], [4.881, 4.43, 18.423], [6.08, 8.126, 19.908], [10.066, 4.181, 18.17], [8.563, 2.655, 23.15], [4.782, 9.652, 21.757], [7.309, 9.65, 21.566], [7.272, 4.408, 23.52], [2.022, 7.904, 23.517], [4.113, 1.152, 16.701], [2.059, 6.152, 21.561], [10.154, 7.847, 18.22], [5.945, 6.213, 18.258], [4.783, 6.153, 21.757], [0.647, 0.909, 22.05], [6.285, 0.949, 19.835], [3.11, 5.111, 17.588], [8.698, 4.33, 19.688], [2.4, 9.741, 19.445], [2.522, 2.555, 19.552], [9.714, 7.904, 23.57], [6.421, 9.209, 17.569], [0.65, 7.905, 22.045], [5.901, 7.903, 22.05], [3.314, 6.153, 23.146], [3.312, 2.655, 23.148], [4.462, 7.903, 23.574], [7.601, 6.15, 19.433], [3.314, 9.652, 23.148], [7.306, 2.654, 21.567], [7.27, 0.904, 23.52], [4.853, 8.061, 18.007], [3.265, 2.84, 15.746], [3.422, 4.519, 15.881], [0.827, 9.608, 17.917], [6.61, 5.621, 15.281], [3.746, 1.691, 13.164], [3.377, 0.869, 19.986], [9.186, 6.029, 17.997], [8.902, 1.638, 14.12], [8.431, 10.468, 17.693], [7.192, 10.346, 16.448], [5.217, 4.793, 16.126], [8.876, 7.242, 15.668], [9.626, 8.448, 16.369], [2.179, 7.103, 15.934], [10.433, 1.848, 14.891], [1.347, 8.423, 15.026], [3.108, 0.257, 15.284], [0.293, 9.481, 16.135], [2.42, 5.632, 14.982], [10.562, 0.577, 16.11], [6.254, 4.209, 19.865], [9.417, 4.617, 14.648]]}, "run_times": ["melt and quench of 2 cells with the learned potential PET-MAD, 64 runs (166 atoms): 2,776 to 7,722 s each on 4 vCPUs (AMD EPYC, Intel Xeon).", "r²SCAN relaxation, 128 runs (166 atoms): 108 to 814 s each on 16 vCPUs (AMD EPYC, Intel Xeon).", "HSE06 single point, 4 runs (166 atoms): 473 to 689 s each on 16 vCPUs (AMD EPYC)."]}